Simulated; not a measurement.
{"formula": "BaAuSbSe3", "space_group": "P2_1/m", "property": "relaxed structure and formation energy", "method": {"name": "r²SCAN+rVV10", "program": "our DFT code"}, "notes": ["DFT took every step of the relaxation. No distortion of lower symmetry was looked for, except any that an order of spins or orbitals brings, so the crystal may be unstable against one.", "The values with spin–orbit coupling rest on a further run, with no atom moved. All the others leave it out. In our tests on six compounds, our DFT code and VASP differed by 0.01 eV per atom on average in the coupling's effect on the formation energy.", "The hull is built from a list of measured and predicted phases of these elements, in the same method. Most of those were relaxed by a learned potential and then loosely by DFT, which in a few left the potential's cell as it was.", "In our tests the cohesive energies of 22 transition metals missed by 0.4 eV per atom on average, and a compound carries its elements' errors in proportion.", "A label such as Se1 counts that element's sites, in the structure's order.", "The formation energy is relative to bcc Ba, fcc Au, rhombohedral Sb and trigonal Se.", "Our list of phases has no other structure of this formula, so none was compared.", "Without spin–orbit coupling, a narrow gap in r²SCAN+rVV10 of a compound of Sb, Te, Hg or Tl can be too wide as well as too narrow.", "With spin–orbit coupling a gap in r²SCAN+rVV10 is usually too narrow, so it needn't be nearer the real one than the gap without."], "caution": "Some of these results are doubtful; see the notes after them.", "structure": {"cell": {"a": 8.507, "b": 4.247, "c": 9.461, "beta": 104.84}, "sites": [["Ba", "2e", 0.1979, 0.25, 0.2574], ["Au", "2e", 0.0894, 0.25, 0.5828], ["Sb", "2e", 0.675, 0.25, 0.1473], ["Se", "2e", 0.1037, 0.25, 0.8773], ["Se", "2e", 0.5562, 0.25, 0.8463], ["Se", "2e", 0.7366, 0.25, 0.4699]], "relaxed_in": "r²SCAN+rVV10", "before_relaxation": {"source": "a calculated one from the Alexandria database", "space_group": "P2_1/m", "cell": {"a": 8.71, "b": 4.291, "c": 9.557, "beta": 104.16}, "sites": [["Ba", "2e", 0.19, 0.25, 0.2554], ["Au", "2e", 0.0887, 0.25, 0.5863], ["Sb", "2e", 0.671, 0.25, 0.1486], ["Se", "2e", 0.1101, 0.25, 0.8787], ["Se", "2e", 0.5582, 0.25, 0.8475], ["Se", "2e", 0.7432, 0.25, 0.4716]]}}, "values": {"formation_energy_eV_per_atom": -0.861, "energy_above_hull_meV_per_atom": 116, "cohesive_energy_eV_per_atom": 3.68, "band_gap_eV": 0.56, "gap_is_direct": false, "least_direct_gap_eV": 0.6, "density_g_per_cm3": 6.97, "volume_Å3_per_atom": 27.53, "magnetic_order": "none", "formation_energy_with_spin_orbit_eV_per_atom": -0.85, "band_gap_with_spin_orbit_eV": 0.46, "least_direct_gap_with_spin_orbit_eV": 0.56, "dimensions_of_bonding": 3, "is_polar": false, "nearest_neighbours_Å": {"Au–Se": 2.71, "Sb–Se": 2.77, "Ba–Se": 3.28}, "neighbours": {"Ba": "7 Se at 3.28 to 3.48 Å and 1 Au at 3.43 Å", "Au": "4 Se (2 at 2.71, 1 at 2.76 and 1 at 2.92 Å), 2 Au at 2.84 Å and 1 Ba at 3.43 Å [AuSe₄ tetrahedron, angles 98 to 120°]", "Sb": "6 Se at 2.77 to 2.96 Å [SbSe₆ octahedron, angles 85 to 98°]", "Se1": "1 Au at 2.76 Å, 2 Sb at 2.89 Å and 3 Ba (2 at 3.32 and 1 at 3.48 Å)", "Se2": "3 Sb (1 at 2.77 and 2 at 2.91 Å) and 2 Ba at 3.30 Å", "Se3": "3 Au (2 at 2.71 and 1 at 2.92 Å), 1 Sb at 2.96 Å and 2 Ba at 3.28 Å"}, "shortest_distances_of_other_pairs_Å": {"Au–Sb": 3.52}, "lowest_mixture_of_other_formulas": [{"formula": "Ba4Sb4Se11", "space_group": "Pnnm", "share_of_atoms": 0.792, "formation_energy_eV_per_atom": -1.224, "structure_is_from": "the Materials Project"}, {"formula": "Au", "share_of_atoms": 0.125}, {"formula": "AuSe", "space_group": "C2/m", "share_of_atoms": 0.083, "formation_energy_eV_per_atom": -0.088, "structure_is_from": "the Materials Project"}], "energy_above_that_mixture_meV_per_atom": 116, "lower_form_from_a_second_start": {"space_group": "P2_1/m", "cell": {"a": 8.527, "b": 4.072, "c": 10.719, "beta": 118.7}, "sites": [["Ba", "2e", 0.2719, 0.25, 0.2547], ["Au", "2e", 0.1051, 0.25, 0.5025], ["Sb", "2e", 0.7349, 0.25, 0.1438], ["Se", "2e", 0.076, 0.25, 0.9022], ["Se", "2e", 0.5254, 0.25, 0.8674], ["Se", "2e", 0.7068, 0.25, 0.4904]]}}, "notes_on_the_results": {"notes": ["With a gap as narrow as this crystal's, r²SCAN+rVV10 can put the wrong valley lowest, as it does in Ge.", "Through its 7 Se, Ba shares faces with 2 Ba, edges with 2 Ba, 3 Au and 4 Sb, and corners with 3 Au and 6 Sb. Through its 4 Se, Au shares edges with 3 Ba, 2 Au and 2 Sb, and corners with 3 Ba, 2 Au (Au–Se–Au 103°) and 1 Sb. Through its 6 Se, Sb shares edges with 4 Ba, 2 Au and 4 Sb, and corners with 6 Ba and 1 Au.", "Started from a learned potential's guess instead, DFT relaxes the crystal into another form, with space group P2_1/m and 27.21 Å³ per atom, which is 40 meV per atom lower, and which the energy above the hull doesn't count.", "Neighbours in that form: Ba has 8 Se (2 at 3.31, 3 at 3.32 and 3 at 3.34 Å). Au has 2 Se at 2.57 Å and 2 Au at 2.70 Å [1 more Se at 3.34 Å]. Sb has 5 Se (1 at 2.62, 2 at 2.78 and 2 at 2.97 Å). Se1 has 2 Sb at 2.78 Å (94° apart) and 3 Ba (2 at 3.31 and 1 at 3.32 Å). Se2 has 3 Sb (1 at 2.62 and 2 at 2.97 Å) and 2 Ba at 3.32 Å. Se3 has 2 Au at 2.57 Å (105° apart) and 3 Ba at 3.34 Å. The shortest Ba–Au distance is 3.56 Å and Au–Sb 3.62 Å.", "The other values and the later notes are of the crystal, and not of that form.", "No moments survive from a start with parallel spins.", "The band gap is indirect, from Γ to a point near k = (0.54, 0, −0.29). The least direct gap lies at Γ. Here k is in the reciprocal axes of the conventional cell."], "on_the_method": {"known_error": "On compounds with a large volume per atom in our tests, it missed measured formation enthalpies by 0.06 eV per atom and volumes by 1.7% on average. Its competing phases and elements may have used any of our builds. Put on one zero, their energies agreed within 0.13 meV per atom in nine of ten, but about one magnetic run in fifty ended in another state."}}, "run_times": {"relaxation_and_ground_state": ["The learned potential PET-MAD, first guess at the structure, which DFT may not use (12 atoms): 13 s on 4 vCPUs (AMD EPYC).", "Our DFT code, r²SCAN+rVV10 single point, 3 runs (12 atoms): from 12 s (36 k-points) to 25 s (32 k-points, spin-polarised) on 4 vCPUs (AMD EPYC), summing to 54 s.", "Our DFT code, r²SCAN+rVV10 single point, 7 runs (12 atoms): from 9 s (120 k-points, light settings) to 16 s (270 k-points) on 16 vCPUs, summing to 85 s.", "Our DFT code, r²SCAN+rVV10 relaxation, 3 runs (12 atoms): from 12 s (30 k-points, 6 steps) to 27 s (120 k-points, 8 steps) on 16 vCPUs (AMD EPYC), summing to 52 s.", "Our DFT code, r²SCAN+rVV10 single point with band energies, 2 runs (12 atoms, 72 k-points): 14 s (bands at 17 k-points) and 20 s (bands at 137 k-points) on 16 vCPUs.", "Our DFT code, r²SCAN+rVV10+SOC single point with band energies, 2 runs (12 atoms, 36 k-points): 19 s (with a search for the band edges over many further k-points) and 20 s (bands at 13 k-points) on 16 vCPUs (AMD EPYC).", "Together these used 60 vCPU-minutes."]}}